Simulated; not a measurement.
{"formula": "GaAl3P4", "space_group": "P-43m", "property": "point defect", "of": {"defect": "Ga on Al's site"}, "method": {"name": "DD-RSH-CAM supercell at one k-point, with the atoms relaxed from where r²SCAN left them after a search in PBEsol, and corrected for its size, with r²SCAN's changes of energy in a larger supercell of 96 atoms", "program": "VASP 6.6.1, with our DFT code for the band gap and the permittivities, and pydefect 0.10.1 for the correction", "known_error": "This sort of defect wasn't checked systematically, but donors' levels deeper than 0.1 eV were 0.4 eV from measured ones on average, and anion vacancies' 0.2 eV; those tests had no larger supercell and no relaxation in the hybrid."}, "notes": ["An electron that might trap itself beside it wasn't sought. Only the nearest neighbours are listed, so longer bonds may be left out.", "The remaining notes are on the crystal's structure and ground state.", "The gap in r²SCAN is typically 20 to 30% too narrow, by our tests."], "structure": {"cell": {"a": 5.474}, "sites": [["Ga", "1a", 0, 0, 0], ["Al", "3c", 0, 0.5, 0.5], ["P", "4e", 0.2502, 0.2502, 0.2502]], "relaxed_in": "r²SCAN", "starting_structure": "an ordered model of a disordered alloy, made by putting other elements into a structure from the Materials Project or the Crystallography Open Database and relaxing it with the learned potential PET-OMat"}, "values": {"host_band_gap_eV": 2.47, "stable_charges": [0], "transition_levels": []}, "ground_state": {"method": "r²SCAN", "program": "our DFT code", "energy_above_hull_meV_per_atom": 3, "magnetic_order": "none"}, "notes_on_the_results": {"notes": ["Charges from +2 to −2 were calculated, in a supercell of 48 atoms whose images lie 9.5 Å apart. There, at one mean-value k-point, away from Γ, VASP relaxed 14 defect structures with PBEsol, and then, with r²SCAN, the best at each charge that the defect held. A relaxation stops, often at its first step in the second functional, once it is predicted to gain under 4 meV more in the first or 8 meV in the second, and that gain is counted. One that runs out of steps may have up to 50 meV left. The size correction (after Kumagai and Oba) uses a static permittivity of 10.0.", "VASP then relaxed the perfect cell and two of the defect's structures in DD-RSH-CAM, on the same lattice. The perfect cell's atoms moved by up to 0.01 Å, which gained 0.01 eV, and the defect's structures were given the same moves beforehand. The valence-band top is the perfect cell's highest level, moved by r²SCAN's step from its k-point to the true top, and the gap of 2.5 eV is DD-RSH-CAM's by our DFT code. DD-RSH-CAM's share of exact exchange falls from 100% at short range to 13% at long range, which is the inverse of the crystal's electronic permittivity, and is half way between at 0.4 Å.", "With r²SCAN, VASP also relaxed the states that are stable or nearly so in a larger supercell, of 96 atoms whose images lie 13.4 Å apart, and corrected them likewise. That changed their energies by 0.00 eV at 0. DD-RSH-CAM wasn't run in that cell, and its energies at those charges are given the same changes.", "The defect is neutral at every Fermi level, with no level found in the gap. No positive state was found to be stable in the gap. No negative state was found to be stable in the gap.", "Counting from the valence-band top, the study from r²SCAN's energies, in HSE06's gap of 2.3 eV, has no level in the gap.", "At a charge of 0, it has 4 P at 2.37 Å, where Al had 4 P at 2.37 Å.", "The defect's own relaxation in DD-RSH-CAM gained 0.01 eV at +2 and 0.00 eV at 0."]}, "run_times": {"this_property": ["Our DFT code, r²SCAN DFPT permittivity and Born charges with their ground state (8 atoms, 5×5×5 k-mesh, 5×5×5 k-mesh for the density and further k-points of its own for the field's response): 14 s on 4 vCPUs (AMD EPYC).", "Our DFT code, RPA@r²SCAN dielectric matrix at one q-point with its ground state (8 atoms, 4 k-points, 684 empty bands, 150 eV screening cutoff): 8 s on 16 vCPUs (AMD EPYC).", "Our DFT code, DD-RSH-CAM single point (8 atoms, 54 k-points): 11 s on 16 vCPUs (AMD EPYC).", "Our DFT code, DD-RSH-CAM's screened stand-in single point with band energies (8 atoms, 54 k-points, bands at 1 k-point): 16 s on 16 vCPUs (AMD EPYC).", "Our DFT code, r²SCAN single point (8 atoms, 54 k-points): 3 s on 4 vCPUs (AMD EPYC 9R45).", "Our DFT code, HSE06 single point with band energies (8 atoms, 54 k-points, bands at 1 k-point): 11 s on 16 vCPUs (AMD EPYC).", "Our DFT code, r²SCAN single point with band energies (8 atoms, 108 k-points, bands at 4 k-points): 4 s on 4 vCPUs (AMD EPYC).", "Our DFT code, r²SCAN DFPT Γ-point phonons, permittivity and Born charges with their ground state (8 atoms, 5×5×5 k-mesh, 5×5×5 k-mesh for the density and further k-points of its own for the field's response): 39 s on 4 vCPUs (Intel Xeon 6975P-C).", "pydefect, finite-size charge corrections, 15 runs: 1 to 3 s each on 4 vCPUs (AMD EPYC), summing to 28 s.", "Its runs, timed or not, include those on the perfect crystal, and the semilocal search for the defect's structures."]}}